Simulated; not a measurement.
{"formula": "In3Te4", "space_group": "R-3m", "property": "one free layer's structure and bands, and the energy to peel it off the crystal", "method": {"name": "r²SCAN+rVV10", "program": "dft", "known_error": "In our tests its exfoliation energies lay within the wide scatter of measurements for three crystals and 35% under the one measurement for a fourth, and of gapless layers only graphene has been compared, whose work function it put 0.3 eV too low."}, "notes": ["The layer's values leave out spin–orbit coupling.", "The shortest contact between the crystal's layers is Te–Te.", "The layer was relaxed with about 14 Å of vacuum between its images, keeping its symmetry, and wasn't tested for distortions or unstable vibrations. Its cell is converged to about 0.3% by its stress, with any steps made between relaxations in fixed cells.", "The space group and the ground state are the bulk crystal's, as are the sizes of the errors in the later notes, though their warnings about the method hold for the layer too."], "structure": {"free_layer": {"layer_group_in_its_standard_setting": "p-3m1", "cell": {"a": 4.267, "b": 4.267, "gamma": 120.0}, "columns": ["element", "x", "y", "height_Å"], "atoms": [["In", 0.6667, 0.3333, -3.809], ["In", 0.0, 0.0, 0.0], ["In", 0.3333, 0.6667, 3.809], ["Te", 0.0, 0.0, -5.264], ["Te", 0.3333, 0.6667, -1.752], ["Te", 0.6667, 0.3333, 1.752], ["Te", 0.0, 0.0, 5.264]], "relaxed_in": "r²SCAN+rVV10"}, "bulk_crystal": {"cell": {"a": 4.279, "c": 41.022}, "sites": [["In", "3a", 0, 0, 0], ["In", "6c", 0, 0, 0.4257], ["Te", "6c", 0, 0, 0.1279], ["Te", "6c", 0, 0, 0.2907]], "relaxed_in": "r²SCAN+rVV10", "starting_structure": "a calculated one from the Materials Project"}}, "values": {"exfoliation_energy_meV_per_Å2": 17.9, "exfoliation_energy_meV_per_atom": 41, "layer_band_gap_eV": 0.0, "layer_states_at_fermi_level_per_eV_per_atom": 0.19, "layer_work_function_eV": 5.09, "layer_magnetic_order": "none", "layer_thickness_between_outermost_nuclei_Å": 10.53, "layer_strain_when_freed_percent": -0.3, "layer_spacing_in_the_crystal_Å": 13.67, "shortest_contact_between_layers_Å": 4.03}, "ground_state": {"method": "r²SCAN+rVV10", "program": "dft", "energy_above_hull_meV_per_atom": 23, "magnetic_order": "none"}, "run_times": {"this_property": ["r²SCAN+rVV10 single point, 4 runs (7 atoms, 845 k-points): 10 to 26 s each on 16 vCPUs (AMD EPYC), summing to 74 s.", "r²SCAN+rVV10 single point, 2 runs (7 atoms, 169 k-points, cell with vacuum): 10 to 17 s each on 4 vCPUs (AMD EPYC).", "r²SCAN+rVV10 relaxation in a fixed cell, 3 runs (7 atoms, 169 k-points, cell with vacuum): from 24 s to 32 s (both of those: 3 steps) on 16 vCPUs (AMD EPYC), summing to 88 s.", "r²SCAN+rVV10 single point with band energies (7 atoms, 169 k-points, bands at 77 k-points, cell with vacuum): 18 s on 16 vCPUs (AMD EPYC).", "Together these used 50 vCPU-minutes."]}}